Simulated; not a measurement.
{"formula": "VCrMnIr", "space_group": "F-43m", "property": "plasma frequency and Fermi velocity", "method": {"name": "r²SCAN", "program": "The DFT code and BoltzTraP2 26.3.1", "known_error": "In our tests on 28 metals, its plasma frequencies missed the measured ones by 13% in the median and were mostly too high, most of all in the magnets Fe and FeSn, at 1.7 and 2.6 times the measured."}, "notes": ["BoltzTraP2 interpolated the bands from 145 irreducible k-points. The sums over the Fermi surface are at 300 K, without spin–orbit coupling. The plasma frequency is Drude's, unscreened. All electrons are taken to have one mean free path λ, which isn't calculated. Correlations that make electrons heavier are left out.", "These are the figures of the magnetic order that is given, and can change much with that order.", "The remaining notes are on the crystal's structure and ground state.", "r²SCAN puts the magnetic metals Cr, Fe and Co too low in energy beside many of their compounds, so one that has been made can seem unstable, most of all where that element is among its competing phases.", "r²SCAN can give a metal moments that are too large, or that the real one lacks, and can choose the wrong order."], "structure": {"cell": {"a": 6.018}, "sites": [["V", "4a", 0, 0, 0], ["Cr", "4c", 0.25, 0.25, 0.25], ["Mn", "4b", 0.5, 0.5, 0.5], ["Ir", "4d", 0.75, 0.75, 0.75]], "relaxed_in": "r²SCAN", "starting_structure": "a calculated one from the Alexandria database"}, "values": {"plasma_frequency_eV": 3.32, "rms_fermi_velocity_1e5_m_per_s": 3.01, "resistivity_times_mean_free_path_1e-16_ohm_m2": 15.1, "spin_polarisation_of_current_percent": 71}, "ground_state": {"method": "r²SCAN", "program": "dft", "energy_above_hull_meV_per_atom": 59, "magnetic_order": "ferrimagnetic"}, "notes_on_the_results": {"notes": ["The mean plasma frequency is 3.07 eV for the majority spin and 1.25 eV for the minority spin, which add in squares. In these sums the two spins have 0.58 and 0.05 states per eV and atom, with root-mean-square velocities of 2.91 and 4.06 × 10⁵ m/s. With one relaxation time, the current's spin polarisation is 71%, in favour of the majority spin."]}, "run_times": {"this_property": ["r²SCAN single point with band energies, 3 runs (4 atoms, 16×16×16 k-mesh, spin-polarised): from 32 s (bands at 320 k-points) to 47 s (bands at 145 k-points) on 4 vCPUs (Intel Xeon), summing to 1.9 min.", "BoltzTraP2, band interpolation and Boltzmann transport, 2 runs (4 atoms, 9 bands): 10 s (56 irreducible k-points) and 12 s (145 irreducible k-points) on 4 vCPUs (AMD EPYC).", "Together these used 9.2 vCPU-minutes."]}}